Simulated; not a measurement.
{"formula": "TlHg2PuBr8", "space_group": "P-1", "property": "one free layer's structure and bands, and the energy to peel it off the crystal", "method": {"name": "r²SCAN+rVV10, with HSE06 for the gap that is marked so", "program": "dft", "known_error": "Layers with moments or a Hubbard U are all but untested against measurement, and in our tests of r²SCAN+rVV10 on others its exfoliation energies lay within the wide scatter of measurements for three crystals and 35% under the one measurement for a fourth, the gaps of 11 monolayers were on average a fifth narrower than tunnelling spectra give on a substrate (which itself narrows them), and the ionisation energies of three dichalcogenides were within 0.15 eV of the usual values on a substrate, so that with the narrow gaps their affinities came out 0.4 to 0.6 eV too large, while wide-gap BN's ionisation energy was 1.5 eV too small. Those tests were all without HSE06."}, "notes": ["Here k is in the reciprocal vectors of the layer's cell.", "The f electrons may fill other orbitals in each run in HSE06 or with spin–orbit coupling, which isn't checked, so those gaps are less sure.", "The layer's other figures leave out spin–orbit coupling.", "The free layer keeps the order of spins that it has within the crystal, and no other was tried.", "The layer was relaxed with about 14 Å of vacuum between its images, keeping its symmetry, and wasn't tested for distortions or unstable vibrations. Its cell is converged to about 0.3% by its stress, with any steps made between relaxations in fixed cells.", "The space group and the ground state are the bulk crystal's, as are the sizes of the errors in the later notes, though their warnings about the method hold for the layer too.", "The remaining notes are on the crystal's structure and ground state.", "A partly filled 5f shell has several states in r²SCAN, and a calculation can end in one that is up to 0.1 eV per atom above the lowest, with another gap and another ranking of the magnetic orders.", "r²SCAN puts the filled 5f levels of plutonium too high and the empty ones too low, so the real gap may be much wider than r²SCAN's, as it was by 1.5 to 2 eV in our tests of three dioxides.", "The ground state's two gaps alone don't show whether spin–orbit coupling has inverted the bands.", "With spin–orbit coupling a gap in r²SCAN+rVV10 is usually too narrow, unless the bands are inverted, so it needn't be nearer the real one than the gap without.", "r²SCAN+rVV10 can choose the wrong magnetic order, or give one to a crystal that really has none."], "caution": "Some of these results are doubtful; see the notes after them.", "values": {"exfoliation_energy_meV_per_Å2": 12.8, "exfoliation_energy_meV_per_atom": 70, "layer_band_gap_eV": 1.11, "layer_gap_is_direct": null, "layer_least_direct_gap_within_one_spin_eV": 1.11, "layer_least_direct_gap_at": "Γ", "layer_band_gap_hse06_eV": 3.19, "layer_band_gap_with_spin_orbit_eV": 0.94, "layer_ionisation_energy_eV": 5.82, "layer_electron_affinity_eV": 4.72, "layer_magnetic_order": "ferromagnetic", "layer_net_moment_μB_per_formula_unit": 5.0, "layer_thickness_between_outermost_nuclei_Å": 4.37, "layer_strain_when_freed_percent": {"least": -1.5, "greatest": -0.8}, "layer_spacing_in_the_crystal_Å": 6.24, "shortest_contact_between_layers_Å": 3.14}, "structure": {"free_layer": {"layer_group_in_its_standard_setting": "p-1", "cell": {"a": 6.685, "b": 9.566, "gamma": 91.55}, "columns": ["element", "x", "y", "height_Å", "moment_within_its_sphere_μB"], "atoms": [["Tl", 0.0, 0.0, 0.0, 0.0], ["Hg", 0.3837, 0.7404, -1.643, 0.0], ["Hg", 0.6163, 0.2596, 1.643, 0.0], ["Pu", 0.0, 0.5, 0.0, 4.8], ["Br", 0.2954, 0.4863, -2.187, -0.01], ["Br", 0.3848, 0.9949, -2.07, 0.0], ["Br", 0.8131, 0.7136, -1.521, -0.02], ["Br", 0.7568, 0.2813, -1.11, -0.02], ["Br", 0.2432, 0.7187, 1.11, -0.02], ["Br", 0.1869, 0.2864, 1.521, -0.02], ["Br", 0.6152, 0.0051, 2.07, 0.0], ["Br", 0.7046, 0.5137, 2.187, -0.01]], "relaxed_in": "r²SCAN+rVV10"}, "bulk_crystal": {"cell": {"a": 6.784, "b": 7.02, "c": 9.643, "alpha": 112.38, "beta": 91.73, "gamma": 104.1}, "sites": [["Tl", "1a", 0, 0, 0], ["Hg", "2i", 0.4783, 0.2323, 0.7987], ["Pu", "1b", 0, 0, 0.5], ["Br", "2i", 0.086, 0.7238, 0.2126], ["Br", "2i", 0.1519, 0.7977, 0.6675], ["Br", "2i", 0.4181, 0.2727, 0.5498], ["Br", "2i", 0.4885, 0.2759, 0.0698]], "relaxed_in": "r²SCAN+rVV10", "starting_structure": "a calculated one from the Alexandria database"}}, "ground_state": {"method": "r²SCAN+rVV10", "program": "dft", "energy_above_hull_meV_per_atom": 72, "magnetic_order": "ferromagnetic", "kind_of_order_is_decided_in_this_method": false}, "notes_on_the_results": {"notes": ["The layer changes its shape when it's freed, with atoms moving by up to 0.6 Å.", "The layer's gap comes out indirect, with its valence top at k = (0, 0.5) and its conduction bottom at Γ, but by under 0.1 eV, too little for the method to settle.", "In HSE06, by the DFT code, at the same positions and without spin–orbit coupling, the layer's gap is 3.19 eV. The crystal's gap in HSE06 is 2.55 eV.", "In the DFT code's r²SCAN+rVV10, the layer's gap is 0.94 eV with spin–orbit coupling and 1.11 eV without. The run with the coupling was started with the spins along the layer's normal.", "The layer keeps about the crystal's gap, which suggests that its f electrons fill the same orbitals. If they don't, the exfoliation energy may be far off.", "The shortest contact between the crystal's layers is Hg–Br, which may be partly a chemical bond, unlike those in the van der Waals crystals of our tests.", "The remaining notes are on the crystal's structure and ground state.", "The crystal's relaxation moved far from the starting structure.", "The ground state's moments on plutonium are the spins alone, without the orbital moments that spin–orbit coupling brings. The real moments on plutonium, and their order, may be quite different, or they may vanish.", "The magnetic order is undecided, since the lowest states are too close to rank with confidence."]}, "run_times": {"this_property": ["r²SCAN+rVV10 single point, 14 runs (12 atoms, spin-polarised): from 1.7 min (12 k-points, cell with vacuum) to 13 min (60 k-points) on 16 vCPUs, summing to 83 min.", "r²SCAN+rVV10 relaxation in a fixed cell, with its SCF unconverged (12 atoms, 12 k-points, spin-polarised, cell with vacuum, 7 steps): 17 min on 16 vCPUs (Intel Xeon).", "r²SCAN+rVV10 relaxation in a fixed cell, 8 runs (12 atoms, 12 k-points, spin-polarised, cell with vacuum): from 2.2 min (3 steps) to 14 min (9 steps) on 16 vCPUs (Intel Xeon), summing to 50 min.", "r²SCAN+rVV10 single point with band energies, 5 runs (12 atoms, spin-polarised, cell with vacuum): from 87 s to 2.4 min (both of those: 12 k-points, bands at 16 k-points) on 16 vCPUs (Intel Xeon), summing to 9.4 min.", "HSE06 single point with band energies, 2 runs (12 atoms, 6 k-points, bands at 2 k-points, spin-polarised, cell with vacuum): 12 to 19 min each on 32 vCPUs (Intel Xeon).", "HSE06 single point with band energies, 2 runs (12 atoms, 18 k-points, bands at 5 k-points, spin-polarised): 8.0 to 17 min each on 16 vCPUs (Intel Xeon).", "PBEsol+U single point, 4 runs (12 atoms, spin-polarised): from 24 s (4 k-points, cell with vacuum) to 3.1 min (8 k-points) on 4 vCPUs (Intel Xeon), summing to 5.3 min.", "PBEsol+U search for the lowest filling of the orbitals, 2 runs (12 atoms, spin-polarised, light settings): 2.0 min (4 k-points, cell with vacuum) and 4.5 min (8 k-points) on 4 vCPUs (Intel Xeon).", "r²SCAN+rVV10+SOC single point with band energies, 2 runs (12 atoms, 6 k-points, cell with vacuum): 6.9 min (bands at 15 k-points) and 11 min (with a search for the band edges over many further k-points) on 16 vCPUs (Intel Xeon).", "Together these used 71 vCPU-hours."]}}